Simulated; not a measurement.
{"formula": "RbNaTiS3", "space_group": "Cmcm", "property": "spin–orbit splittings at the band edges", "method": {"name": "r²SCAN with spin–orbit coupling", "program": "dft", "known_error": "In our tests on 11 semiconductors with no atom heavier than tellurium, r²SCAN's split-off energies were typically 5% under the measured ones (in Carrier and Wei, arXiv:cond-mat/0403409), while its gaps are usually too narrow, and its spin splittings have had only one test against measurement (Sakano et al., arXiv:1205.3005)."}, "notes": ["The bands, and so the gap, were made self-consistent with spin–orbit coupling, with no atom moved.", "The crystal has an inversion, which with time reversal keeps every level twofold, so no band's spins are split.", "Coordinates of k are in the reciprocal axes of the conventional cell.", "The remaining notes are on the crystal's structure and ground state.", "The gap in r²SCAN+rVV10 is typically 20 to 30% too narrow, by our tests."], "caution": "The crystal's structure or ground state is in some doubt; see the notes after the results.", "structure": {"cell": {"a": 7.096, "b": 12.939, "c": 6.684}, "sites": [["Rb", "4c", 0, 0.2519, 0.25], ["Na", "4c", 0, 0.5708, 0.25], ["Ti", "4c", 0, 0.9469, 0.25], ["S", "4c", 0, 0.7772, 0.25], ["S", "8e", 0.2238, 0, 0]], "relaxed_in": "r²SCAN+rVV10", "starting_structure": "a calculated one from the Alexandria database"}, "values": {"r²SCAN_gap_without_the_coupling_eV": 1.54, "r²SCAN_gap_with_the_coupling_eV": 1.54, "valence_top_at": "near k = (0.62, 0, 0)", "conduction_bottom_at": "Γ", "valence_spin_splitting_meV": 0, "valence_spin_splitting_coefficient_α_eV_Å": 0, "conduction_spin_splitting_meV": 0, "conduction_spin_splitting_coefficient_α_eV_Å": 0}, "ground_state": {"method": "r²SCAN+rVV10", "program": "dft", "energy_above_hull_meV_per_atom": 18, "magnetic_order": "none"}, "notes_on_the_results": {"notes": ["Without the coupling, neither edge is a threefold level that lies clear of the other bands, so no split-off energy is given.", "The remaining notes are on the crystal's structure and ground state.", "Another structure of this formula, one built by analogy with a form of RbNaTiO₃, in space group C2/c, lies 15 meV per atom below the crystal."]}, "run_times": {"this_property": ["r²SCAN single point, 2 runs (12 atoms): 9 s (36 k-points) and 18 s (128 k-points) on 4 vCPUs (Intel Xeon).", "r²SCAN single point with band energies (12 atoms, 36 k-points, bands at 58 k-points): 8 s on 16 vCPUs (Intel Xeon).", "r²SCAN single point with band energies (12 atoms, 36 k-points, bands at 17 k-points): 10 s on 4 vCPUs (Intel Xeon).", "r²SCAN+SOC single point with band energies (12 atoms, 36 k-points, with a search for the band edges over many further k-points): 14 s on 16 vCPUs (Intel Xeon).", "Together these used 8.3 vCPU-minutes."]}}